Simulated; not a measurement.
{"formula": "LuBi3O6", "space_group": "R-3", "property": "point defect", "of": {"defect": "Pb on Bi's site"}, "method": {"name": "r²SCAN supercell at one k-point, searched from several starting structures in PBEsol, relaxed in VASP, given its energies by single points in our DFT code, corrected for its size, and set against HSE06's band edges", "program": "VASP 6.6.1 for the supercells' structures, with our DFT code for their energies, our DFT code for the band edges and the permittivity, and pydefect 0.10.1 for the correction", "known_error": "Twenty-four acceptors' levels were 0.26 eV from measured ones on average, and mostly too deep; formation energies were 0.5 eV off for Schottky and Frenkel pairs, nearly all in halides, and a like calculation of neutral oxygen vacancies was 0.8 eV off. All those tests but the oxygen vacancies' had VASP's energies for the supercells, and not our DFT code's. The cells weren't relaxed again in our DFT code, which would usually change the energies only slightly."}, "notes": ["Charges from +1 to −1 were calculated, in a supercell of 60 atoms whose images lie 10.3 Å apart. There, at one mean-value k-point, away from Γ, VASP relaxed nine defect structures with PBEsol, and then, with r²SCAN, the best at each charge that the defect held. A relaxation stops, often at its first step in the second functional, once it is predicted to gain under 4 meV more in the first or 8 meV in the second, and that gain is counted. One that runs out of steps may have up to 50 meV left. The size correction (after Kumagai and Oba) uses a static permittivity of 19 to 41 by axis.", "Spin–orbit coupling is left out, and could move a level in the 6p shell of Pb by half an eV or more, though hardly one in its 6s shell.", "Only the nearest neighbours are listed, so longer bonds may be left out. In such a compound of Bi, HSE06's gap may be too wide as well as too narrow, and the levels' depths err with it. The edges' error also passes into the formation energies of charged states, and of those with a shallow or localised carrier.", "The remaining notes are on the crystal's structure and ground state.", "With spin–orbit coupling a gap in r²SCAN is usually too narrow, so it needn't be nearer the real one than the gap without."], "caution": "Some of these results are doubtful; see the notes after them.", "structure": {"cell": {"a": 10.336, "c": 10.951}, "sites": [["Lu", "3a", 0, 0, 0], ["Lu", "3b", 0, 0, 0.5], ["Bi", "18f", 0.0494, 0.257, 0.2058], ["O", "18f", 0.021, 0.1737, 0.869], ["O", "18f", 0.0526, 0.202, 0.3921]], "relaxed_in": "r²SCAN", "starting_structure": "a calculated one from the Materials Project"}, "values": {"host_band_gap_eV": 3.45, "stable_charges": [-1], "further_charges_may_be_stable": true, "transition_levels": [], "formation_energy_with_fermi_level_at_valence_band_top_eV": {"-1": 1.61}, "formation_energy_with_fermi_level_in_mid_gap_eV": -0.12, "growth_for_these_energies": {"favours_the_defect": "most", "chemical_potentials_from_elements_at_0_K_eV": {"Pb": -1.4, "Bi": -1.56}, "in_equilibrium_with": ["the phases into which the crystal would decompose, in its place", "O₂ gas at 1000 K and 1 bar", "solid Bi₂O₃ from the Materials Project", "solid PbO from the Materials Project"]}}, "ground_state": {"method": "r²SCAN", "program": "our DFT code", "energy_above_hull_meV_per_atom": 67, "magnetic_order": "none"}, "notes_on_the_results": {"notes": ["Aligned by the mean electrostatic potential, HSE06's valence-band top lies 0.50 eV below r²SCAN's, and its conduction-band bottom 0.21 eV above r²SCAN's, whose gap is 2.75 eV with the supercell's settings. These values leave out spin–orbit coupling, which narrows the ground state's gap by 0.25 eV. Unless it is said below, a deep level stays put while those edges move, so its depth changes by that edge's shift.", "The formation energies and levels are from single points in our DFT code with r²SCAN, at the same k-point, on the structures that VASP relaxed: the perfect cell's and the defect's at charges of +1, 0 and −1, and also as the trapped hole distorts it. The elements' energies are our DFT code's too, as the chemical potentials are. The structures, the spins, the orbitals that decide which states count and the relaxation that follows a capture are VASP's. So are r²SCAN's own gap and band edges above.", "At a charge of −1, it has 5 O at 2.30 to 2.69 Å, where Bi had 5 O at 2.12 to 2.71 Å. At a charge of +1, it has 6 O at 2.16 to 2.36 Å, where Bi had 4 O at 2.12 to 2.43 Å.", "These energies put the crystal 67 meV per atom above its competing phases of other formulas, so it is taken as level with them, which narrows the chemical potentials' range or fixes them.", "The following capture's numbers are only for information, and aren't settled, since the energy of one of its two charges isn't. At a charge of 0 the defect can capture an electron from the conduction-band bottom, which frees 2.69 eV. The atoms then move, by 3.2 amu^½ Å in mass-weighted distance, and give 0.92 eV to phonons, so the emission peaks at 1.77 eV. Of that relaxation, 0.33 eV is the correction for the cell's size, mostly for the ions' polarisation beyond it. The motion and its forces are only those within the cell. By the forces that set off that motion, the phonons' mean energy is 51 meV, and so the Huang–Rhys factor is 18. That makes the band 0.51 eV wide at half its height in the cold, and 0.59 eV at 300 K. The two states' parabolas cross 0.85 eV up, which is the classical barrier to capture without light. Any error in HSE06's gap passes into these energies. This capture is at the level (0/−1), 0.77 eV above the valence-band top and 2.69 eV below the conduction-band bottom. That isn't among the levels above, since the state at a charge of 0 misses being stable by 0.26 eV where it comes nearest. In that state the hole traps itself. 29% of its orbital is on one Pb, with 48% in all on five O nearby. The Pb's 4 bonds to O, of 2.30 to 2.65 Å, shorten by between 0.09 and 0.16 Å.", "At a charge of +1, but for the move of the valence-band top to HSE06's, holes are bound hardly more deeply than in the perfect crystal, if at all, and may lie on the host. So that charge isn't counted. Whether a charge more positive than −1 is stable isn't known, since that turns on an energy that this method can't give.", "These numbers aren't settled, and are only for information. With the Fermi level at the valence-band top, the formation energy came out at −0.46 eV at a charge of +1 and 0.84 eV at 0. Counted from the valence-band top, the runs put the level (+1/−1) at 1.03 eV.", "O₂ is taken as no richer than at 1000 K and 1 bar, and all else is at 0 K. With the Fermi level less than 1.85 eV below the conduction-band bottom its energy is below zero, so it would form until it had pushed the Fermi level back. No growth is in equilibrium with so unstable a crystal. Its own atoms' chemical potentials are on average 0.07 eV higher than those that are used, and one element's may be many times that, which would shift the formation energies, but not the levels.", "The remaining notes are on the crystal's structure and ground state.", "Without spin–orbit coupling, a wide gap in r²SCAN of an oxide of Bi is typically within about 10% of the measured edge of absorption."]}, "run_times": {"this_property": ["Our DFT code, r²SCAN single point, 6 runs: from 15 s (20 atoms, 54 k-points) to 56 s (60 atoms, 1 k-point, spin-polarised) on 4 vCPUs, summing to 2.9 min.", "Our DFT code, HSE06 single point with band energies (20 atoms, 54 k-points, bands at 1 k-point): 2.3 min on 16 vCPUs (AMD EPYC).", "Our DFT code, r²SCAN single point with band energies, 2 runs (20 atoms, 54 k-points): 6 s (bands at 4 k-points) and 19 s (bands at 13 k-points) on 4 vCPUs.", "Our DFT code, r²SCAN DFPT Γ-point phonons, permittivity and Born charges with their ground state (20 atoms, 54 k-points, further k-points of its own for the field's response): 3.7 min on 4 vCPUs (Intel Xeon 6975P-C).", "pydefect, finite-size charge corrections, 16 runs: 2 to 3 s each on 4 vCPUs, summing to 33 s.", "Its runs, timed or not, include those on the perfect crystal, and any on an element, but not those behind its hull of competing phases."]}}